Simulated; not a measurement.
{"formula": "Ba8Pt3Cu", "space_group": "R-3m", "property": "Bader charges", "method": {"name": "r²SCAN+rVV10, with Bader's analysis of the density", "program": "our DFT code", "known_error": "In our tests on over 100 crystals, our DFT code's and VASP's mean charges of an element differed by 0.01 e in the median, and by about 0.3 e at most, in perchlorates, where our DFT code's match a calculation with all the electrons."}, "notes": ["Sites are numbered by element in the order of the structure's list, and are given only where an element's atoms differ by 0.05 e or more.", "A Bader charge is not an oxidation state: in a salt it's usually smaller, and in an alloy it also counts how the atoms share the space.", "Our own script averages the atoms' charges, and gives any maximum of the density on a bond between two like atoms of a non-metal or metalloid to those atoms.", "Electrons between the atoms, as in an electride, count as an atom's unless the density has a maximum there.", "The values leave out spin–orbit coupling."], "caution": "The crystal's structure or ground state is in some doubt; see the notes after the results.", "structure": {"cell": {"a": 9.143, "c": 22.381}, "sites": [["Ba", "6c", 0, 0, 0.2425], ["Ba", "18h", 0.1621, 0.8379, 0.0911], ["Pt", "9d", 0.5, 0, 0.5], ["Cu", "3b", 0, 0, 0.5]], "relaxed_in": "r²SCAN+rVV10", "starting_structure": "a calculated one from the Alexandria database"}, "values": {"mean_charges_e": {"Ba": 0.84, "Pt": -1.79, "Cu": -1.35}, "charges_of_unlike_sites_e": {"Ba1": 0.89, "Ba2": 0.82}, "mean_basin_volumes_Å3": {"Ba": 45.9, "Pt": 43.8, "Cu": 41.5}}, "ground_state": {"method": "r²SCAN+rVV10", "program": "our DFT code", "energy_above_hull_meV_per_atom": 40, "magnetic_order": "none", "kind_of_order_is_decided_in_this_method": false}, "notes_on_the_results": {"notes": ["The remaining notes are on the crystal's structure and ground state.", "The magnetic order is undecided, since the lowest states are too close to rank with confidence."]}, "run_times": {"this_property": ["Our DFT code, r²SCAN+rVV10 single point with Bader charges (12 atoms, 6×6×6 k-mesh): 26 s on 16 vCPUs (AMD EPYC)."]}}